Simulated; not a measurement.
{"formula": "CuHg2AlS4", "space_group": "I-4", "property": "electronic permittivity and Born charges", "method": {"name": "HSE06 perturbation theory, with the ions held, on the structure from r²SCAN", "program": "dft", "known_error": "In our tests of HSE06 on 19 crystals without moments, the electronic permittivity was typically 2% from the measured one, and at worst 35% too low."}, "notes": ["The structure's stability wasn't tested in HSE06.", "The values leave out spin–orbit coupling.", "The remaining notes are on the crystal's structure and ground state.", "r²SCAN puts Cu's and Ag's filled d levels too high, so such a compound's gap is typically 0.6 to 1.1 eV too narrow, and can close."], "caution": "Some of these results are doubtful; see the notes after them.", "values": {"electronic_permittivity": null, "refractive_index": null, "principal_refractive_indices": null, "birefringence": null, "reflectance_below_the_gap": null, "electronic_polarisability_Å3_per_formula_unit": null, "electronic_permittivity_tensor": null, "born_charges_e": null}, "structure": {"cell": {"a": 5.647, "c": 10.941}, "sites": [["Cu", "2a", 0, 0, 0], ["Hg", "2b", 0, 0, 0.5], ["Hg", "2c", 0, 0.5, 0.25], ["Al", "2d", 0, 0.5, 0.75], ["S", "8g", 0.2056, 0.2531, 0.8745]], "relaxed_in": "r²SCAN", "starting_structure": "a calculated one from the Alexandria database"}, "ground_state": {"method": "r²SCAN", "program": "dft", "energy_above_hull_meV_per_atom": 16, "magnetic_order": "none"}, "notes_on_the_results": {"notes": ["The numbers that follow are only as calculated, and are too unsure to count as results. The response to a field didn't converge with the k-points of our usual mesh, and no finer one was run.", "Electronic permittivity ε∞, with the ions held: 6.74 in the plane of a and b and 6.37 along c, with a mean of 6.61. Well below the gap and above the vibrations, the mean gives a refractive index of 2.572, and the birefringence is 0.072, with the lower index for a field along c.", "Born charges in e, as means over directions: Cu +0.88, Hg1 +2.61, Hg2 +2.64, Al +2.56, S −2.17 (principal values −2.74, −2.28 and −1.51).", "Where the gap without exact exchange is narrow or closed, as it is here, HSE06's electronic permittivity can be far off."]}, "run_times": {"this_property": ["HSE06 single point (8 atoms, 4×4×4 k-mesh): 35 s on 16 vCPUs (AMD EPYC).", "HSE06 DFPT permittivity and Born charges with their ground state (8 atoms, 4×4×4 k-mesh): 6.7 min on 16 vCPUs (AMD EPYC).", "Together these used 1.9 vCPU-hours."]}}